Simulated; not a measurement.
{"formula": "C6H8CuN6O8", "space_group": "P2_1/c", "property": "magnetic ground state among collinear orders", "method": {"name": "r²SCAN+rVV10", "program": "dft", "known_error": "On insulators without a U in our tests, it told rightly whether a magnet has a net moment or is an antiferromagnet in 124 of 135, missed measured ordered moments by 0.4 μB on average, and gave an order to 9 of 22 that really have none. Its competing phases and elements may have used any of our builds. Put on one zero, their energies agreed within 0.13 meV per atom in nine of ten, but about one magnetic run in fifty ended in another state."}, "notes": ["The moments are spins alone, and a site's is that within a sphere whose radius is about 0.4 of its atom's shortest bond.", "A label such as O1 counts that element's sites, in the structure's order.", "Without a U, the gap in r²SCAN+rVV10 of a compound with moments on an open d shell can be several times too narrow."], "caution": "Some of these results are doubtful; see the notes after them.", "structure": {"cell": {"a": 6.84, "b": 12.2, "c": 6.786, "beta": 115.55}, "sites": [["Cu", "2a", 0, 0, 0], ["C", "4e", 0.1917, 0.1293, 0.7828], ["C", "4e", 0.2141, 0.5762, 0.2439], ["C", "4e", 0.3027, 0.0335, 0.7515], ["O", "4e", 0.0399, 0.1206, 0.8429], ["O", "4e", 0.088, 0.598, 0.3325], ["O", "4e", 0.3923, 0.0358, 0.2635], ["O", "4e", 0.4498, 0.6384, 0.8091], ["N", "4e", 0.2421, 0.2303, 0.7478], ["N", "4e", 0.2546, 0.6568, 0.1362], ["N", "4e", 0.4904, 0.0456, 0.7224], ["H", "4e", 0.1474, 0.2075, 0.2561], ["H", "4e", 0.1871, 0.7311, 0.1338], ["H", "4e", 0.3383, 0.6449, 0.0458], ["H", "4e", 0.3543, 0.2417, 0.6904]], "relaxed_in": "r²SCAN+rVV10", "starting_structure": "a measured one from the Crystallography Open Database"}, "values": {"magnetic_order": "ferromagnetic", "kind_of_order_is_decided_in_this_method": false, "net_moment_μB_per_formula_unit": 1.0, "magnetisation_T": 0.046, "site_moments_μB": {"Cu": 0.7, "O1": 0.05, "O2": 0.05}}, "ground_state": {"method": "r²SCAN+rVV10", "program": "dft", "energy_above_hull_meV_per_atom": 306}, "notes_on_the_results": {"notes": ["The lowest orders that were compared lie within 1 meV per magnetic atom of each other, so in this method the crystal would order only below about 10 K, if at all, unless other pairs of spins couple more strongly.", "Its volume ends 5% smaller than in the measured structure from which it began. The calculation leaves out thermal and zero-point expansion.", "The magnetic order is undecided, since the lowest states are too close to rank with confidence. One of them has opposed spins and no net moment, and the values are for another.", "This is the lowest state found from nine collinear starts. With the full k-points, and relaxed only where that promised a gain, the best other state, in which the share of Cu–Cu pairs that are opposed is none at 6.79 Å, none at 6.84 Å and all at 6.98 Å, lies within 0.1 meV per Cu of it."]}}